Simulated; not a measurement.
{"formula": "LiAl3", "space_group": "Pm-3m", "property": "cell", "units": {"volume": "Å³ per atom", "a": "Å"}, "notes": ["A calculated cell leaves out zero-point and thermal expansion, unless its method names them.", "The starting structure is a calculated one from the Materials Project, with 4 atoms in the primitive cell.", "A method without structure_from relaxed the crystal itself. Its time sums all of its runs on this crystal, with any search of magnetic orders. A method with structure_from starts from that ground state, whose runs its time leaves out, and so does one with relaxed_again_from, which then relaxes the crystal by its own method. Runs on elements and free atoms, which many crystals share, are mostly left out too. Machines differ, so like runs' times can differ severalfold. K-points are counted before symmetry."], "calculated": {"the local density approximation": [{"method": "LDA", "program": "our DFT code", "values": {"volume": 15.57, "a": 3.964}, "vCPU_hours": 0.03, "longest_run": "Our DFT code, LDA relaxation (4 atoms, 3,456 k-points, 4 steps): 6 s on 4 vCPUs (AMD EPYC)"}], "GGAs": [{"method": "AM05", "program": "VASP 6.6.1", "values": {"volume": 15.94, "a": 3.995}}, {"method": "BLYP", "program": "our DFT code", "values": {"volume": 17.03, "a": 4.084}, "vCPU_hours": 0.03, "longest_run": "Our DFT code, BLYP relaxation (4 atoms, 3,456 k-points, 5 steps): 7 s on 4 vCPUs (AMD EPYC)"}, {"method": "PBE", "program": "our DFT code", "values": {"volume": 16.31, "a": 4.026}, "vCPU_hours": 0.028, "longest_run": "Our DFT code, PBE relaxation (4 atoms, 3,456 k-points, 4 steps): 6 s on 4 vCPUs (AMD EPYC)"}, {"method": "PBEsol", "program": "our DFT code", "values": {"volume": 16.01, "a": 4.001}, "vCPU_hours": 0.027, "longest_run": "Our DFT code, PBEsol relaxation (4 atoms, 3,456 k-points, 4 steps): 7 s on 4 vCPUs (AMD EPYC)"}, {"method": "revPBE", "program": "our DFT code", "values": {"volume": 16.62, "a": 4.051}, "vCPU_hours": 0.028, "longest_run": "Our DFT code, revPBE relaxation (4 atoms, 686 k-points, 5 steps): 6 s on 4 vCPUs (AMD EPYC)"}, {"method": "RPBE", "program": "our DFT code", "values": {"volume": 16.68, "a": 4.056}, "vCPU_hours": 0.029, "longest_run": "Our DFT code, RPBE relaxation (4 atoms, 3,456 k-points, 4 steps): 8 s on 4 vCPUs (AMD EPYC)"}], "GGAs with dispersion forces": [{"method": "BEEF-vdW", "program": "VASP 6.6.1", "values": {"volume": 16.11, "a": 4.009}}, {"method": "optB86b-vdW", "program": "VASP 6.6.1", "values": {"volume": 16.23, "a": 4.019}}, {"method": "optB88-vdW", "program": "VASP 6.6.1", "values": {"volume": 16.4, "a": 4.033}}, {"method": "PBE+D3", "program": "our DFT code", "values": {"volume": 15.55, "a": 3.963}, "vCPU_hours": 0.028, "longest_run": "Our DFT code, PBE+D3 relaxation (4 atoms, 3,456 k-points, 4 steps): 8 s on 4 vCPUs (AMD EPYC)"}, {"method": "rev-vdW-DF2", "program": "VASP 6.6.1", "values": {"volume": 16.24, "a": 4.02}}, {"method": "revPBE+D3", "program": "our DFT code", "values": {"volume": 15.17, "a": 3.929}, "vCPU_hours": 0.028, "longest_run": "Our DFT code, revPBE+D3 relaxation (4 atoms, 3,456 k-points, 4 steps): 6 s on 4 vCPUs (AMD EPYC)"}, {"method": "rVV10", "program": "VASP 6.6.1", "values": {"volume": 16.2, "a": 4.017}}, {"method": "vdW-DF-cx", "program": "VASP 6.6.1", "values": {"volume": 16.25, "a": 4.021}}, {"method": "vdW-DF2", "program": "VASP 6.6.1", "values": {"volume": 16.8, "a": 4.066}}, {"method": "vdW-DF3-opt2", "program": "VASP 6.6.1", "values": {"volume": 16.17, "a": 4.014}}], "meta-GGAs": [{"method": "LAK", "program": "VASP 6.6.1", "values": {"volume": 15.82, "a": 3.985}}, {"method": "MS2", "program": "VASP 6.6.1", "values": {"volume": 15.87, "a": 3.989}}, {"method": "r²SCAN", "program": "our DFT code", "values": {"volume": 16.01, "a": 4}, "vCPU_hours": 0.036, "longest_run": "Our DFT code, r²SCAN relaxation (4 atoms, 686 k-points, 3 steps): 8 s on 4 vCPUs (Intel Xeon Platinum 8259CL)"}, {"method": "r²SCAN", "program": "VASP 6.6.1", "values": {"volume": 15.96, "a": 3.996}}, {"method": "r²SCAN+D3", "program": "our DFT code", "values": {"volume": 15.67, "a": 3.972}, "vCPU_hours": 0.036, "longest_run": "Our DFT code, r²SCAN+D3 relaxation (4 atoms, 3,456 k-points, 4 steps): 8 s on 4 vCPUs (AMD EPYC)"}, {"method": "r²SCAN+D4", "program": "our DFT code", "values": {"volume": 15.83, "a": 3.986}, "vCPU_hours": 0.031, "longest_run": "Our DFT code, r²SCAN+D4 relaxation (4 atoms, 3,456 k-points, 5 steps): 8 s on 4 vCPUs (AMD EPYC)"}, {"method": "r²SCAN+rVV10", "program": "our DFT code", "values": {"volume": 15.95, "a": 3.996}, "vCPU_hours": 0.044, "longest_run": "Our DFT code, r²SCAN+rVV10 relaxation (4 atoms, 686 k-points, 4 steps): 6 s on 4 vCPUs (AMD EPYC)"}, {"method": "SCAN", "program": "VASP 6.6.1", "values": {"volume": 15.91, "a": 3.992}}], "hybrid functionals": [{"method": "B3LYP", "program": "our DFT code", "values": {"volume": 16.64, "a": 4.053}, "vCPU_hours": 0.16, "longest_run": "Our DFT code, B3LYP relaxation (4 atoms, 500 k-points, 4 steps): 28 s on 16 vCPUs (AMD EPYC)"}, {"method": "HSE06", "program": "our DFT code", "values": {"volume": 16.2, "a": 4.016}, "vCPU_hours": 0.33, "longest_run": "Our DFT code, HSE06 relaxation (4 atoms, 500 k-points, 4 steps): 66 s on 16 vCPUs (Intel Xeon)"}, {"method": "HSE06+D3", "program": "our DFT code", "values": {"volume": 15.29, "a": 3.94}, "vCPU_hours": 0.21, "longest_run": "Our DFT code, HSE06+D3 relaxation (4 atoms, 500 k-points, 4 steps): 36 s on 16 vCPUs (Intel Xeon)"}, {"method": "HSEsol", "program": "our DFT code", "values": {"volume": 16.01, "a": 4}, "vCPU_hours": 0.1, "longest_run": "Our DFT code, HSEsol relaxation (4 atoms, 500 k-points, 2 steps): 14 s on 16 vCPUs (AMD EPYC)"}, {"method": "PBE0", "program": "our DFT code", "values": {"volume": 16.16, "a": 4.013}, "vCPU_hours": 0.34, "longest_run": "Our DFT code, PBE0 relaxation (4 atoms, 500 k-points, 4 steps): 67 s on 16 vCPUs (Intel Xeon)"}, {"method": "r²SCAN0", "program": "our DFT code", "values": {"volume": 16.01, "a": 4}, "vCPU_hours": 0.19, "longest_run": "Our DFT code, r²SCAN0 relaxation (4 atoms, 500 k-points, 2 steps): 33 s on 16 vCPUs (Intel Xeon)"}, {"method": "r²SCANh", "program": "our DFT code", "values": {"volume": 16.01, "a": 4}, "vCPU_hours": 0.097, "longest_run": "Our DFT code, r²SCANh relaxation (4 atoms, 500 k-points, 2 steps): 13 s on 16 vCPUs (AMD EPYC)"}]}, "without_a_value": [{"methods": ["revTPSS in VASP"], "why": "Our set-up doesn't run it."}, {"methods": ["OFR2 in VASP"], "why": "Our set-up doesn't run it."}]}